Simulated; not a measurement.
{"series": "Responses to fields and strains: AlN with 4 Zn on cation sites and 4 Ti on cation sites, in a cell of 48 formula units, as a film", "what_changes": "the strain", "about": "These values are gathered from the members' own records, and the series may have further members that aren't given here. A pair of members is compared in the methods that have both. The methods disagree on it if two put it in opposite orders, each by more than any stated margin, and it's otherwise too close to tell if one is within that margin. Signs are counted likewise. A percentage is null where the mean size is within the margin. Agreement between methods doesn't show that they're right.", "quantities": [{"quantity": "the wurtzite phase's static permittivity along c", "methods_and_checks": ["DFT, for one domain at 0 K, from structures that the learned potential PET-MAD proposed. Each functional has its own relaxations. Against measurements, the static permittivity of stress-free cells in r²SCAN+rVV10 had errors of −35 to +15% (9 values) in AlN and its alloys."], "members": [{"member": "-3%", "r²SCAN+rVV10": 10.41, "r²SCAN": 10.46, "PBEsol": 11.14, "LDA": 10.87}, {"member": "-2%", "r²SCAN+rVV10": 10.71, "r²SCAN": 10.76, "PBEsol": 11.47, "LDA": 11.19}, {"member": "-1%", "r²SCAN+rVV10": 11.06, "r²SCAN": 11.1, "PBEsol": 11.85, "LDA": 11.57}, {"member": "0%", "r²SCAN+rVV10": 11.44, "r²SCAN": 11.48, "PBEsol": 12.3, "LDA": 12.01}, {"member": "1%", "r²SCAN+rVV10": 11.87, "r²SCAN": 11.89, "PBEsol": 12.81, "LDA": 12.51}, {"member": "2%", "r²SCAN+rVV10": 12.33, "r²SCAN": 12.34, "PBEsol": 13.39, "LDA": 13.08}, {"member": "3%", "r²SCAN+rVV10": 12.84, "r²SCAN": 12.82, "PBEsol": 14.04, "LDA": 13.72}], "agreement": {"margin": 0.05, "all methods": {"on_each_member's_sign": {"agree": 7, "disagree": 0}, "on_each_pair's_order": {"agree": 21, "disagree": 0}}, "r²SCAN against r²SCAN+rVV10": {"on_each_member's_sign": {"agree": 7, "disagree": 0}, "on_each_pair's_order": {"agree": 21, "disagree": 0}, "mean_difference": 0.0271, "mean_absolute_difference_as_percent_of_the_mean_size": 0.3, "mean_absolute_difference_in_changes_between_members_as_percent_of_their_mean_size": 2.7}, "PBEsol against r²SCAN+rVV10": {"on_each_member's_sign": {"agree": 7, "disagree": 0}, "on_each_pair's_order": {"agree": 21, "disagree": 0}, "mean_difference": 0.906, "mean_absolute_difference_as_percent_of_the_mean_size": 7.9, "mean_absolute_difference_in_changes_between_members_as_percent_of_their_mean_size": 19.0}, "LDA against r²SCAN+rVV10": {"on_each_member's_sign": {"agree": 7, "disagree": 0}, "on_each_pair's_order": {"agree": 21, "disagree": 0}, "mean_difference": 0.613, "mean_absolute_difference_as_percent_of_the_mean_size": 5.3, "mean_absolute_difference_in_changes_between_members_as_percent_of_their_mean_size": 17.0}}}, {"quantity": "the wurtzite phase's e33, in C/m²", "methods_and_checks": ["DFT, for one domain at 0 K, from structures that the learned potential PET-MAD proposed. Each functional has its own relaxations. Against measurements, the constants e of stress-free cells in r²SCAN+rVV10 had errors of −13 to +24% (14 values) in AlN and its alloys."], "members": [{"member": "-3%", "r²SCAN+rVV10": 1.09, "r²SCAN": 1.04, "PBEsol": 1.15, "LDA": 1.22}, {"member": "-2%", "r²SCAN+rVV10": 1.29, "r²SCAN": 1.24, "PBEsol": 1.36, "LDA": 1.43}, {"member": "-1%", "r²SCAN+rVV10": 1.51, "r²SCAN": 1.45, "PBEsol": 1.59, "LDA": 1.67}, {"member": "0%", "r²SCAN+rVV10": 1.74, "r²SCAN": 1.67, "PBEsol": 1.83, "LDA": 1.92}, {"member": "1%", "r²SCAN+rVV10": 1.98, "r²SCAN": 1.91, "PBEsol": 2.1, "LDA": 2.19}, {"member": "2%", "r²SCAN+rVV10": 2.24, "r²SCAN": 2.17, "PBEsol": 2.39, "LDA": 2.49}, {"member": "3%", "r²SCAN+rVV10": 2.54, "r²SCAN": 2.45, "PBEsol": 2.73, "LDA": 2.83}], "agreement": {"margin": 0.015, "all methods": {"on_each_member's_sign": {"agree": 7, "disagree": 0}, "on_each_pair's_order": {"agree": 21, "disagree": 0}}, "r²SCAN against r²SCAN+rVV10": {"on_each_member's_sign": {"agree": 7, "disagree": 0}, "on_each_pair's_order": {"agree": 21, "disagree": 0}, "mean_difference": -0.0657, "mean_absolute_difference_as_percent_of_the_mean_size": 3.7, "mean_absolute_difference_in_changes_between_members_as_percent_of_their_mean_size": 2.5}, "PBEsol against r²SCAN+rVV10": {"on_each_member's_sign": {"agree": 7, "disagree": 0}, "on_each_pair's_order": {"agree": 21, "disagree": 0}, "mean_difference": 0.109, "mean_absolute_difference_as_percent_of_the_mean_size": 6.1, "mean_absolute_difference_in_changes_between_members_as_percent_of_their_mean_size": 8.8}, "LDA against r²SCAN+rVV10": {"on_each_member's_sign": {"agree": 7, "disagree": 0}, "on_each_pair's_order": {"agree": 21, "disagree": 0}, "mean_difference": 0.194, "mean_absolute_difference_as_percent_of_the_mean_size": 11.0, "mean_absolute_difference_in_changes_between_members_as_percent_of_their_mean_size": 11.2}}}, {"quantity": "the wurtzite phase's d33 with its plane clamped, in pm/V", "methods_and_checks": ["DFT, for one domain at 0 K, from structures that the learned potential PET-MAD proposed. Each functional has its own relaxations. Against measurements, the constants d of stress-free cells in r²SCAN+rVV10 had errors of −22 to +28% (9 values) in AlN and its alloys."], "members": [{"member": "-3%", "r²SCAN+rVV10": 2.62, "r²SCAN": 2.51, "PBEsol": 2.95, "LDA": 2.98}, {"member": "-2%", "r²SCAN+rVV10": 3.33, "r²SCAN": 3.2, "PBEsol": 3.77, "LDA": 3.8}, {"member": "-1%", "r²SCAN+rVV10": 4.19, "r²SCAN": 4.04, "PBEsol": 4.77, "LDA": 4.8}, {"member": "0%", "r²SCAN+rVV10": 5.24, "r²SCAN": 5.06, "PBEsol": 6.02, "LDA": 6.04}, {"member": "1%", "r²SCAN+rVV10": 6.53, "r²SCAN": 6.3, "PBEsol": 7.61, "LDA": 7.62}, {"member": "2%", "r²SCAN+rVV10": 8.19, "r²SCAN": 7.88, "PBEsol": 9.7, "LDA": 9.72}, {"member": "3%", "r²SCAN+rVV10": 10.46, "r²SCAN": 10.0, "PBEsol": 12.67, "LDA": 12.72}], "agreement": {"margin": 0.05, "all methods": {"on_each_member's_sign": {"agree": 7, "disagree": 0}, "on_each_pair's_order": {"agree": 21, "disagree": 0}}, "r²SCAN against r²SCAN+rVV10": {"on_each_member's_sign": {"agree": 7, "disagree": 0}, "on_each_pair's_order": {"agree": 21, "disagree": 0}, "mean_difference": -0.224, "mean_absolute_difference_as_percent_of_the_mean_size": 3.9, "mean_absolute_difference_in_changes_between_members_as_percent_of_their_mean_size": 4.2}, "PBEsol against r²SCAN+rVV10": {"on_each_member's_sign": {"agree": 7, "disagree": 0}, "on_each_pair's_order": {"agree": 21, "disagree": 0}, "mean_difference": 0.99, "mean_absolute_difference_as_percent_of_the_mean_size": 17.1, "mean_absolute_difference_in_changes_between_members_as_percent_of_their_mean_size": 23.3}, "LDA against r²SCAN+rVV10": {"on_each_member's_sign": {"agree": 7, "disagree": 0}, "on_each_pair's_order": {"agree": 21, "disagree": 0}, "mean_difference": 1.02, "mean_absolute_difference_as_percent_of_the_mean_size": 17.6, "mean_absolute_difference_in_changes_between_members_as_percent_of_their_mean_size": 23.3}}}, {"quantity": "the wurtzite phase's thickness coupling kt², in %", "methods_and_checks": ["DFT, for one domain at 0 K, from structures that the learned potential PET-MAD proposed. Each functional has its own relaxations. Against measurements, the coupling of stress-free cells in r²SCAN+rVV10 had errors of −4 to +94% (7 values) in AlN and its alloys."], "members": [{"member": "-3%", "r²SCAN+rVV10": 3.0, "r²SCAN": 2.7, "PBEsol": 3.3, "LDA": 3.6}, {"member": "-2%", "r²SCAN+rVV10": 4.3, "r²SCAN": 4.0, "PBEsol": 4.8, "LDA": 5.2}, {"member": "-1%", "r²SCAN+rVV10": 6.1, "r²SCAN": 5.6, "PBEsol": 6.7, "LDA": 7.2}, {"member": "0%", "r²SCAN+rVV10": 8.2, "r²SCAN": 7.7, "PBEsol": 9.2, "LDA": 9.8}, {"member": "1%", "r²SCAN+rVV10": 11.0, "r²SCAN": 10.3, "PBEsol": 12.3, "LDA": 13.1}, {"member": "2%", "r²SCAN+rVV10": 14.4, "r²SCAN": 13.5, "PBEsol": 16.4, "LDA": 17.3}, {"member": "3%", "r²SCAN+rVV10": 18.9, "r²SCAN": 17.8, "PBEsol": 21.8, "LDA": 22.9}], "agreement": {"margin": 0.15, "all methods": {"on_each_member's_sign": {"agree": 7, "disagree": 0}, "on_each_pair's_order": {"agree": 21, "disagree": 0}}, "r²SCAN against r²SCAN+rVV10": {"on_each_member's_sign": {"agree": 7, "disagree": 0}, "on_each_pair's_order": {"agree": 21, "disagree": 0}, "mean_difference": -0.614, "mean_absolute_difference_as_percent_of_the_mean_size": 6.5, "mean_absolute_difference_in_changes_between_members_as_percent_of_their_mean_size": 5.2}, "PBEsol against r²SCAN+rVV10": {"on_each_member's_sign": {"agree": 7, "disagree": 0}, "on_each_pair's_order": {"agree": 21, "disagree": 0}, "mean_difference": 1.23, "mean_absolute_difference_as_percent_of_the_mean_size": 13.1, "mean_absolute_difference_in_changes_between_members_as_percent_of_their_mean_size": 15.8}, "LDA against r²SCAN+rVV10": {"on_each_member's_sign": {"agree": 7, "disagree": 0}, "on_each_pair's_order": {"agree": 21, "disagree": 0}, "mean_difference": 1.89, "mean_absolute_difference_as_percent_of_the_mean_size": 20.0, "mean_absolute_difference_in_changes_between_members_as_percent_of_their_mean_size": 20.9}}}, {"quantity": "the wurtzite phase's C33, in GPa", "methods_and_checks": ["DFT, for one domain at 0 K, from structures that the learned potential PET-MAD proposed. Each functional has its own relaxations. Against measurements, the stiffness of stress-free cells in r²SCAN+rVV10 had errors of −16 to +14% (19 values) in AlN and its alloys."], "members": [{"member": "-3%", "r²SCAN+rVV10": 417.0, "r²SCAN": 415.0, "PBEsol": 389.0, "LDA": 408.0}, {"member": "-2%", "r²SCAN+rVV10": 388.0, "r²SCAN": 387.0, "PBEsol": 360.0, "LDA": 377.0}, {"member": "-1%", "r²SCAN+rVV10": 359.0, "r²SCAN": 359.0, "PBEsol": 332.0, "LDA": 348.0}, {"member": "0%", "r²SCAN+rVV10": 331.0, "r²SCAN": 331.0, "PBEsol": 304.0, "LDA": 318.0}, {"member": "1%", "r²SCAN+rVV10": 303.0, "r²SCAN": 304.0, "PBEsol": 276.0, "LDA": 288.0}, {"member": "2%", "r²SCAN+rVV10": 274.0, "r²SCAN": 275.0, "PBEsol": 247.0, "LDA": 256.0}, {"member": "3%", "r²SCAN+rVV10": 243.0, "r²SCAN": 246.0, "PBEsol": 215.0, "LDA": 223.0}], "agreement": {"margin": 1.5, "all methods": {"on_each_member's_sign": {"agree": 7, "disagree": 0}, "on_each_pair's_order": {"agree": 21, "disagree": 0}}, "r²SCAN against r²SCAN+rVV10": {"on_each_member's_sign": {"agree": 7, "disagree": 0}, "on_each_pair's_order": {"agree": 21, "disagree": 0}, "mean_difference": 0.286, "mean_absolute_difference_as_percent_of_the_mean_size": 0.3, "mean_absolute_difference_in_changes_between_members_as_percent_of_their_mean_size": 2.5}, "PBEsol against r²SCAN+rVV10": {"on_each_member's_sign": {"agree": 7, "disagree": 0}, "on_each_pair's_order": {"agree": 21, "disagree": 0}, "mean_difference": -27.4, "mean_absolute_difference_as_percent_of_the_mean_size": 8.3, "mean_absolute_difference_in_changes_between_members_as_percent_of_their_mean_size": 0.7}, "LDA against r²SCAN+rVV10": {"on_each_member's_sign": {"agree": 7, "disagree": 0}, "on_each_pair's_order": {"agree": 21, "disagree": 0}, "mean_difference": -13.9, "mean_absolute_difference_as_percent_of_the_mean_size": 4.2, "mean_absolute_difference_in_changes_between_members_as_percent_of_their_mean_size": 6.3}}}]}